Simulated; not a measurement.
{"formula": "Ba2CmIrO6", "space_group": "Fm-3m", "property": "relaxed structure and formation energy", "method": {"name": "r²SCAN", "program": "The DFT code, and the DFT code for spin–orbit coupling, in r²SCAN's locally collinear form", "known_error": "On compounds of Pa to Cm in our tests, with or without rVV10, it missed over 50 measured formation enthalpies by 0.07 to 0.08 eV per atom and 147 volumes by 2.2% on average."}, "notes": ["DFT took every step of the relaxation. No distortion of lower symmetry was looked for, except any that an order of spins or orbitals brings, so the crystal may be unstable against one.", "The values with spin–orbit coupling rest on a further run, with no atom moved and the spins started along c. All the others leave it out. With Pa to Cm we haven't tested the coupling's effect on the formation energy against measurement, and it can differ much between functionals and between programs.", "The hull is built from a list of measured and predicted phases of these elements, in the same method. Most of those were relaxed by a learned potential and then loosely by DFT, which in a few left the potential's cell as it was.", "In our tests the cohesive energies of 22 transition metals missed by 0.4 eV per atom on average, and a compound carries its elements' errors in proportion.", "In our tests the cohesive energies of Th to Cm missed by up to 1 eV per atom.", "The density takes Cm's mass number as 247.", "The states at the Fermi level are averaged over about 0.1 eV.", "Nearly all the compounds of Cm from which the hull is built are copies of like elements' compounds, so a missing competing phase is likelier than usual.", "Curium has no stable isotope, so this crystal is radioactive.", "Without a U, r²SCAN can turn an insulating oxide or halide with moments into a metal.", "The magnetic orders were compared without spin–orbit coupling, which is strong on Ir, and can change which is lowest.", "r²SCAN can give a metal moments that are too large, or that the real one lacks, and can choose the wrong order."], "values": {"formation_energy_eV_per_atom": -2.526, "energy_above_hull_meV_per_atom": 0, "cohesive_energy_eV_per_atom": 5.73, "band_gap_eV": 0.0, "states_at_fermi_level_per_eV_per_atom": 0.32, "unenhanced_sommerfeld_coefficient_mJ_per_K2_per_mol_of_atoms": 0.76, "density_g_per_cm3": 8.9, "volume_Å3_per_atom": 15.11, "magnetic_order": "ferrimagnetic", "kind_of_order_is_decided_in_this_method": true, "net_moment_μB_per_formula_unit": 5.0, "formation_energy_with_spin_orbit_eV_per_atom": -2.542, "band_gap_with_spin_orbit_eV": 0.0, "states_at_fermi_level_with_spin_orbit_per_eV_per_atom": 0.34, "dimensions_of_bonding": 3, "is_polar": false, "nearest_neighbours_Å": {"Ir–O": 1.97, "Cm–O": 2.26, "Ba–O": 2.99}, "neighbours": {"Ba": "12 O at 2.99 Å [BaO₁₂ cuboctahedron]", "Cm": "6 O at 2.26 Å [CmO₆ octahedron]", "Ir": "6 O at 1.97 Å [IrO₆ octahedron]", "O": "1 Ir at 1.97 Å, 1 Cm at 2.26 Å and 4 Ba at 2.99 Å"}, "shortest_distances_of_other_pairs_Å": {"Ba–Cm": 3.66, "Ba–Ir": 3.66}, "lowest_mixture_of_other_formulas": [{"formula": "Ba3CmIr2O9", "space_group": "P6_3/mmc", "share_of_atoms": 0.75, "formation_energy_eV_per_atom": -2.293, "structure_is_by_analogy": true}, {"formula": "BaCmO3", "space_group": "Pnma", "share_of_atoms": 0.25, "formation_energy_eV_per_atom": -3.057, "structure_is_by_analogy": true}], "energy_above_that_mixture_meV_per_atom": -42}, "structure": {"cell": {"a": 8.455}, "sites": [["Ba", "8c", 0.25, 0.25, 0.25], ["Cm", "4a", 0, 0, 0], ["Ir", "4b", 0.5, 0.5, 0.5], ["O", "24e", 0.2673, 0, 0]], "relaxed_in": "r²SCAN", "before_relaxation": {"source": "a guess, made by putting other elements into another crystal's structure, with its cell estimated from like compounds, by learned potentials and a fit to DFT's volumes", "space_group": "Fm-3m", "cell": {"a": 8.428}, "sites": [["Ba", "8c", 0.25, 0.25, 0.25], ["Cm", "4a", 0, 0, 0], ["Ir", "4b", 0.5, 0.5, 0.5], ["O", "24e", 0.2658, 0, 0]]}}, "notes_on_the_results": {"notes": ["Through its 12 O, Ba shares faces with 6 Ba, 4 Cm and 4 Ir, and corners with 12 Ba. Through its 6 O, Cm shares faces with 8 Ba, and corners with 6 Ir. Through its 6 O, Ir shares faces with 8 Ba, and corners with 6 Cm.", "The formation energy is relative to bcc Ba, antiferromagnetic distorted double hcp Cm, fcc Ir and O₂ molecules.", "Another structure of this formula, one built by analogy with a form of Ba₂PrIrO₆, in space group C2/m, is level with the crystal, and has nearly the same volume.", "The relaxed crystal is itself among the listed phases, one built by analogy with a form of Ba₂PrIrO₆.", "With spin–orbit coupling, Ir's spin density can point many ways within each atom, and r²SCAN has no unique form for that. The run with it takes the locally collinear form, which follows the spin's direction at each point. The gap and Ir's spin can depend strongly on that choice, and on the code. The projected form, which is the DFT code's default and takes only the spin along one axis, tends to give narrower gaps, and the multicollinear form wider ones. None is known to be the most accurate. We haven't tested this form's energies or densities of states against another code."]}, "run_times": {"relaxation_and_ground_state": ["r²SCAN single point, 6 runs (spin-polarised): from 18 s (10 atoms, 4×4×4 k-mesh) to 55 s (10 atoms, 9×9×9 k-mesh) on 4 vCPUs (Intel Xeon), summing to 3.7 min.", "r²SCAN single point, 3 runs (spin-polarised): from 18 s (20 atoms, 108 k-points, light settings) to 62 s (40 atoms, 54 k-points, light settings) on 16 vCPUs (Intel Xeon), summing to 2.2 min.", "r²SCAN relaxation, 3 runs (spin-polarised): from 15 s (10 atoms, 7×7×7 k-mesh, 5 steps) to 4.0 min (20 atoms, 294 k-points, 6 steps) on 16 vCPUs, summing to 8.2 min.", "r²SCAN single point with band energies (10 atoms, 9×9×9 k-mesh, bands at 68 k-points, spin-polarised): 15 s on 16 vCPUs (Intel Xeon).", "r²SCAN single point with band energies (10 atoms, 9×9×9 k-mesh, bands at 21 k-points, spin-polarised): 72 s on 4 vCPUs (Intel Xeon).", "r²SCAN single point (10 atoms, 5×5×5 k-mesh, with the density of states on a finer mesh, spin-polarised): 66 s on 4 vCPUs (Intel Xeon).", "r²SCAN+SOC single point (10 atoms, 5×5×5 k-mesh, with the density of states on a finer mesh): 2.7 min on 4 vCPUs (Intel Xeon).", "Together these used 3.4 vCPU-hours."]}}